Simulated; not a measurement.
{"formula": "Ca2ZrO4", "space_group": "Pbam", "property": "band gap", "method": {"name": "HSE06, without phonons or spin–orbit coupling, but for the values that name the coupling", "program": "dft"}, "caution": "The crystal's structure or ground state is in some doubt; see the notes after the results.", "values": {"band_gap_eV": 5.47, "gap_type": "direct", "valence_top_at": "Γ", "conduction_bottom_at": "Γ", "least_direct_gap_eV": 5.47, "band_gap_with_spin_orbit_eV": 5.47}, "structure": {"cell": {"a": 5.716, "b": 9.854, "c": 3.289}, "sites": [["Ca", "4g", 0.0667, 0.3197, 0], ["Zr", "2b", 0, 0, 0.5], ["O", "4g", 0.2293, 0.0439, 0], ["O", "4h", 0.1389, 0.8055, 0.5]], "relaxed_in": "r²SCAN", "starting_structure": "a calculated one from the Open Quantum Materials Database"}, "ground_state": {"method": "r²SCAN", "program": "dft", "energy_above_hull_meV_per_atom": 0, "band_gap_eV": 4.37, "magnetic_order": "none"}, "notes_on_the_results": {"notes": ["Spin–orbit coupling doesn't change the gap in r²SCAN on this structure, and so is taken not to change HSE06's.", "The remaining notes are on the crystal's structure and ground state.", "Learned potentials relaxed some other structures of this formula and put them higher, and DFT didn't calculate them, so one may still be lower."], "on_the_method": {"known_error": "In our tests on crystals other than halides to which it gave 4 to 6 eV, HSE06 missed 14 measured band gaps by 0.4 eV on average, nearly always too narrow, and 28 edges of absorption by as much, either way."}}, "run_times": {"this_property": ["HSE06 single point with band energies (14 atoms, 30 k-points, bands at 1 k-point): 23 s on 16 vCPUs (AMD EPYC).", "r²SCAN+SOC single point with band energies (14 atoms, 60 k-points, with a search for the band edges): 69 s on 16 vCPUs (AMD EPYC).", "Together these used 25 vCPU-minutes.", "Of these, the runs added for a study of the band edges with spin–orbit coupling used 18 vCPU-minutes."]}}